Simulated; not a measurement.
{"material": "Al0.67Sc0.33N with Y on 8.33% of the cation sites, as a (0001) film at 0% biaxial strain", "series": ["Wurtzites with 4 Y on cation sites, in a cell of 48 formula units, as a film at 0% strain: the host changes", "Al0.67Sc0.33N with 4 X on cation sites, in a cell of 48 formula units, as a film at 0% strain: the element X changes", "Al0.67Sc0.33N with n Y on cation sites, in a cell of 48 formula units, as a film at 0% strain: the number n changes", "Al0.67Sc0.33N with 4 Y on cation sites, in a cell of 48 formula units, as a film: the strain changes"], "method": "Plane-wave PAW DFT in our DFT code, with static nuclei, in a neutral periodic cell of 48 formula units, Al28Sc16Y4N48. Structures were searched with the learned potential PET-MAD, which also proposed the steps, and relaxed on r²SCAN+rVV10's forces at the k-point (¼, ¼, ¼). Values in r²SCAN, PBEsol and LDA are each relaxed again in that functional, on its own lattice, and HSE06's are single points on the r²SCAN+rVV10 structures. Energies, gaps and charges are taken on four k-points that include Γ, after a search for lower electronic states, which also tries spin in the main method, and in the others if the gap is narrow. A gap is between the last filled and the first empty level there, a defect's included. The smooth cutoff is centred at 570 eV, or 510 eV in HSE06. The film is a bulk cell with no surfaces, whose plane is held at this strain from the same composition's stress-free wurtzite phase (positive is tensile). Its height is free. The cations are in one fixed quasi-random arrangement. Coordinations are Hoppe's effective ones, with their weighted bond lengths. The dopants' and vacancies' sites aren't searched again in the reversed state, so it can differ in energy. Uniform reversal is a climbing elastic band on which the columns of atoms along c are held in step. The atoms are otherwise free. A barrier is its top over the starting state. That top wasn't tested for a second unstable direction, so a lower way may lie beside it. The polarisation is half the charge that a reversal moves along c, by Berry phases. Those phases, and the images' and the reversed state's energies, are at (¼, ¼, ¼). The steepest slope is the field along c at which the band's own path would run downhill throughout. Nothing is relaxed in a field, so it only estimates the intrinsic coercive field. Real films switch by nuclei and moving walls, at lower fields. The free path holds no atoms, and its barrier depends on the cell's size. It was searched with PET-MAD, on which its way between the saddles rests. The other methods have only the saddle that is highest in the main one.", "known_errors": ["The checks against measurements give mean differences, for r²SCAN+rVV10 unless another method is named. Our marks were set beforehand. A value's is in brackets, and changes between compositions or stresses have to be within 50% of their size, with 80% going the right way.", "The polarisation, against the remanent one of AlScN, AlBN, AlYN, AlGdN, GaScN and ZnMgO films: 7% off on 15 values (mark 10%); the changes are 37% off; 6 of 6 go the right way. This met our marks.", "The steepest slope of a uniform reversal's energy against its polarisation, in stress-free cells, against alloy films' coercive fields: 4.0 times as large on 9 values (mark 50%). This missed our marks. In clamped AlScN it's 6 times. Films switch by nuclei and moving walls.", "That slope's relative changes, against those of coercive fields: the changes are 39% off; 12 of 14 go the right way. This met our marks.", "Barriers have no measured values. Other dopants weren't checked, nor the effects of vacancies.", "VASP's r²SCAN+rVV10 differs by 1% on 6 barriers (of 228 meV per formula unit on average).", "In undoped crystals, on 24 barriers (of 409 meV per formula unit on average), the differences from the RPA are 3% for r²SCAN+rVV10, 4% for r²SCAN, 8% for PBEsol, 4% for LDA and 2% for HSE06.", "The free path is searched twice, the second time harder, and the lower sound one is kept. ", "Our DFT code warns that the Berry phases' mesh is coarse, but 2×2×4 k-points changed 7 polarisations by 0.2% at most.", "Another quasi-random arrangement of the dopants changed 12 uniform barriers by 4% on average, and 19 meV per formula unit at most."], "starting_state": {"r²SCAN+rVV10": {"a_A": 3.327, "c_A": 5.022, "c_over_a": 1.51, "mean_u": 0.3999, "least_and_most_buckling_of_a_column_A": [0.25, 0.64], "volume_per_cation_site_A3": 24.07, "by_element": {"Al": {"coordination": 4.0, "bond_A": 1.915, "bader_charge_e": 2.49}, "Sc": {"coordination": 4.0, "bond_A": 2.087, "bader_charge_e": 1.88}, "Y": {"coordination": 4.1, "bond_A": 2.215, "bader_charge_e": 1.96}, "N": {"coordination": 3.7, "bond_A": 1.97, "bader_charge_e": -2.24}}, "mean_stress_in_the_plane_GPa": 0.0}, "gap_eV": {"r²SCAN+rVV10": 3.49, "HSE06": 4.33}}, "uniform_reversal": {"by the layered hexagonal structure": {"motion": "Each buckled layer flattens, and buckles the other way.", "barrier_meV_per_formula_unit": {"r²SCAN+rVV10": 223.3, "r²SCAN": 234.4, "PBEsol": 179.3, "LDA": 173.5, "HSE06": 220.3}, "polarisation_uC_per_cm2": {"r²SCAN+rVV10": 101.5, "r²SCAN": 102.5, "PBEsol": 98.9, "LDA": 98.7}, "steepest_slope_as_a_field_there_and_back_MV_per_cm": {"r²SCAN+rVV10": [21.6, 21.8], "r²SCAN": [22.3, 22.6], "PBEsol": [18.1, 18.2], "LDA": [18.2, 18.2]}, "reversed_state's_energy_meV_per_formula_unit": {"r²SCAN+rVV10": 4.4, "r²SCAN": 4.2, "PBEsol": 3.9, "LDA": 4.4}, "r²SCAN+rVV10": {"anions'_mean_travel_against_the_cations_A": 1.006, "effective_charge_of_an_anion_over_that_travel_e": -3.03, "images": {"charge_switched_uC_per_cm2": [0.0, 6.3, 15.8, 29.2, 48.0, 73.1, 102.2, 129.4, 154.2, 173.0, 186.7, 196.4, 203.0], "energy_meV_per_formula_unit": [0.0, 9.4, 37.6, 81.2, 137.7, 196.5, 222.7, 199.5, 144.0, 88.2, 43.5, 14.2, 4.4], "largest_force_left_eV_per_A": 0.03}}, "top": {"r²SCAN+rVV10": {"a_A": 3.327, "c_A": 4.569, "c_over_a": 1.373, "mean_u": 0.5007, "least_and_most_buckling_of_a_column_A": [-0.01, 0.01], "volume_per_cation_site_A3": 21.89, "by_element": {"Al": {"coordination": 3.5, "bond_A": 1.874, "bader_charge_e": 2.51}, "Sc": {"coordination": 4.3, "bond_A": 2.055, "bader_charge_e": 1.85}, "Y": {"coordination": 4.6, "bond_A": 2.176, "bader_charge_e": 1.92}, "N": {"coordination": 3.6, "bond_A": 1.939, "bader_charge_e": -2.24}}, "mean_stress_in_the_plane_GPa": -22.3}, "gap_eV": {"r²SCAN+rVV10": 1.46, "HSE06": 2.18}}}}, "lowest_free_path_found": {"search": "PET-MAD relaxed 10 paths, towards 1 reversed state. The one that was kept, by its r²SCAN+rVV10 top, began as the route by the layered hexagonal structure, taken as a moving front. It has 21 high summits in PET-MAD, of which r²SCAN+rVV10 refined 2.", "barrier_meV_per_formula_unit": {"r²SCAN+rVV10": 67.6, "r²SCAN": 65.4, "PBEsol": 61.6, "LDA": 63.6, "HSE06": 63.0}, "r²SCAN+rVV10": {"barrier_eV_per_cell": 3.24, "barrier_over_the_lowest_uniform_one": 0.3, "columns_at_the_top": {"under a fifth of the way": 9, "on their way": 1, "over four fifths of the way": 14}}, "top": {"r²SCAN+rVV10": {"a_A": 3.327, "c_A": 5.035, "c_over_a": 1.513, "mean_u": 0.5247, "least_and_most_buckling_of_a_column_A": [-0.64, 0.61], "volume_per_cation_site_A3": 24.12, "by_element": {"Al": {"coordination": 3.9, "bond_A": 1.907, "bader_charge_e": 2.49}, "Sc": {"coordination": 4.0, "bond_A": 2.077, "bader_charge_e": 1.88}, "Y": {"coordination": 4.2, "bond_A": 2.215, "bader_charge_e": 1.97}, "N": {"coordination": 3.7, "bond_A": 1.961, "bader_charge_e": -2.24}}, "mean_stress_in_the_plane_GPa": -2.9}, "gap_eV": {"r²SCAN+rVV10": 2.85, "HSE06": 3.67}}}, "changes": {"from": "Al0.67Sc0.33N with Y on 8.33% of the cation sites, stress-free", "the barrier to uniform reversal by the layered hexagonal structure, in meV per formula unit": {"r²SCAN+rVV10": 133.4, "r²SCAN": 135.1, "PBEsol": 121.0, "LDA": 120.8, "HSE06": 133.2, "methods_agree_on_the_sign": "yes"}, "the barrier on the lowest free path found, in meV per formula unit": {"r²SCAN+rVV10": 5.2, "r²SCAN": 3.1, "PBEsol": 7.2, "LDA": 10.7, "HSE06": 3.2, "methods_agree_on_the_sign": "yes"}, "the polarisation that reverses by the layered hexagonal structure, in μC/cm²": {"r²SCAN+rVV10": 0.3, "r²SCAN": 0.2, "PBEsol": 0.3, "LDA": 0.3, "methods_agree_on_the_sign": "too close to tell"}}, "r²SCAN+rVV10_structure_at_the_top_by_the_layered_hexagonal_structure": {"cell_A": [[9.98, 0.0, 0.0], [0.0, 11.524, 0.0], [0.0, 0.0, 9.138]], "fractional_positions": {"Al": "0.0003 0.0100 0.9781; 0.1630 0.2429 0.9810; 0.0012 0.1574 0.2400; 0.9936 0.0005 0.4708; 0.1621 0.2424 0.4697; 0.9957 0.1506 0.7093; 0.1646 0.9276 0.2320; 0.9918 0.4973 0.4699; 0.9920 0.6760 0.7219; 0.1594 0.9210 0.7177; 0.3364 0.1671 0.2273; 0.5030 0.4094 0.2335; 0.5074 0.2472 0.4746; 0.3335 0.4984 0.9772; 0.4969 0.7542 0.9701; 0.4996 0.9245 0.2293; 0.5076 0.7563 0.4803; 0.5022 0.9184 0.7203; 0.8421 0.2339 0.9818; 0.6649 0.1617 0.2339; 0.6672 0.9993 0.4733; 0.8320 0.2370 0.4682; 0.6704 0.1545 0.7175; 0.8303 0.9321 0.2324; 0.6705 0.5039 0.4700; 0.8280 0.7581 0.4809; 0.6709 0.6800 0.7172; 0.8323 0.9245 0.7138", "Sc": "0.1712 0.4031 0.2269; 0.0024 0.4953 0.9803; 0.1678 0.7569 0.9698; 0.1631 0.7549 0.4798; 0.3262 0.9994 0.9775; 0.5044 0.2488 0.9782; 0.3360 0.0021 0.4722; 0.3344 0.1631 0.7234; 0.5078 0.4160 0.7157; 0.3413 0.6703 0.2251; 0.3384 0.4974 0.4698; 0.3401 0.6744 0.7229; 0.6644 0.9993 0.9759; 0.8288 0.3987 0.2301; 0.8329 0.7688 0.9662; 0.6623 0.6781 0.2336", "Y": "0.1617 0.4098 0.7225; 0.9944 0.6743 0.2283; 0.8292 0.4026 0.7208; 0.6672 0.5081 0.9794", "N": "0.9983 0.9988 0.2342; 0.1667 0.2285 0.2336; 0.9991 0.1619 0.4682; 0.1513 0.4081 0.4692; 0.9974 0.9944 0.7152; 0.1506 0.2263 0.7183; 0.0046 0.1662 0.9822; 0.1797 0.4058 0.9822; 0.9979 0.4893 0.2234; 0.1777 0.7700 0.2258; 0.9827 0.6622 0.4806; 0.1547 0.9274 0.4731; 0.9928 0.5197 0.7257; 0.1539 0.7595 0.7221; 0.9965 0.6689 0.9700; 0.1496 0.9266 0.9763; 0.3346 0.0051 0.2289; 0.5022 0.2464 0.2300; 0.3370 0.1810 0.4759; 0.5179 0.4083 0.4750; 0.3317 0.9857 0.7223; 0.5189 0.2405 0.7240; 0.3244 0.1722 0.9764; 0.4855 0.4179 0.9765; 0.3459 0.4918 0.2344; 0.4985 0.7697 0.2331; 0.3462 0.6753 0.4762; 0.5122 0.9158 0.4758; 0.3406 0.5041 0.7155; 0.5148 0.7614 0.7170; 0.3450 0.6599 0.9734; 0.4923 0.9086 0.9743; 0.6620 0.0024 0.2293; 0.8340 0.2247 0.2403; 0.6645 0.1607 0.4691; 0.8311 0.4084 0.4691; 0.6644 0.9961 0.7208; 0.8343 0.2166 0.7109; 0.6802 0.1690 0.9828; 0.8409 0.3912 0.9805; 0.6579 0.4971 0.2353; 0.8216 0.7776 0.2290; 0.6690 0.6706 0.4753; 0.8305 0.9221 0.4771; 0.6650 0.5228 0.7151; 0.8322 0.7622 0.7174; 0.6585 0.6903 0.9740; 0.8450 0.9376 0.9717"}}, "run_times": ["one route's r²SCAN+rVV10 relaxations and elastic bands in our DFT code, with starts and steps from PET-MAD (96 atoms): 1,061 s on 8 vCPUs (Intel Xeon).", "a search for paths with PET-MAD, and its r²SCAN+rVV10 saddles in our DFT code, 2 runs (96 atoms): 2,934 to 7,394 s each on 16 vCPUs (Intel Xeon).", "r²SCAN+rVV10 single points in our DFT code, with a search for lower electronic states and Bader charges (96 atoms): 675 s on 8 vCPUs (AMD EPYC).", "the phases, bands and saddle relaxed again in r²SCAN, in our DFT code, with steps from PET-MAD (96 atoms): 1,251 s on 8 vCPUs (Intel Xeon).", "r²SCAN single points in our DFT code, with a search for lower electronic states (96 atoms): 164 s on 8 vCPUs (AMD EPYC).", "the phases, bands and saddle relaxed again in PBEsol, in our DFT code, with steps from PET-MAD (96 atoms): 444 s on 8 vCPUs (Intel Xeon).", "PBEsol single points in our DFT code, with a search for lower electronic states (96 atoms): 84 s on 8 vCPUs (AMD EPYC).", "the phases, bands and saddle relaxed again in LDA, in our DFT code, with steps from PET-MAD (96 atoms): 569 s on 8 vCPUs (Intel Xeon).", "LDA single points in our DFT code, with a search for lower electronic states (96 atoms): 81 s on 8 vCPUs (Intel Xeon).", "HSE06 single points in our DFT code, with a search for lower electronic states (96 atoms): 57 s on one H100.", "r²SCAN+rVV10 single points in our DFT code, with a search for lower electronic states and Berry phases (96 atoms): 663 s on 8 vCPUs (Intel Xeon).", "r²SCAN single points in our DFT code, with a search for lower electronic states and Berry phases (96 atoms): 329 s on 8 vCPUs (AMD EPYC).", "PBEsol single points in our DFT code, with a search for lower electronic states and Berry phases (96 atoms): 123 s on 8 vCPUs (AMD EPYC).", "LDA single points in our DFT code, with a search for lower electronic states and Berry phases (96 atoms): 122 s on 8 vCPUs (Intel Xeon)."]}